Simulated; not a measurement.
{"formula": "SrCuGa", "space_group": "P2_13", "property": "plasma frequency and Fermi velocity", "method": {"name": "r²SCAN", "program": "The DFT code and BoltzTraP2 26.3.1", "known_error": "In our tests on 28 metals, its plasma frequencies missed the measured ones by 13% in the median and were mostly too high, most of all in the magnets Fe and FeSn, at 1.7 and 2.6 times the measured."}, "notes": ["BoltzTraP2 interpolated the bands from 121 irreducible k-points. The sums over the Fermi surface are at 300 K, without spin–orbit coupling. The plasma frequency is Drude's, unscreened. All electrons are taken to have one mean free path λ, which isn't calculated. Correlations that make electrons heavier are left out."], "values": {"plasma_frequency_eV": 2.48, "rms_fermi_velocity_1e5_m_per_s": 4.84, "resistivity_times_mean_free_path_1e-16_ohm_m2": 41.4}, "structure": {"cell": {"a": 6.565}, "sites": [["Sr", "4a", 0.1104, 0.1104, 0.1104], ["Cu", "4a", 0.8358, 0.8358, 0.8358], ["Ga", "4a", 0.4101, 0.4101, 0.4101]], "relaxed_in": "r²SCAN", "starting_structure": "a calculated one from the Alexandria database"}, "ground_state": {"method": "r²SCAN", "program": "dft", "energy_above_hull_meV_per_atom": 18, "magnetic_order": "none"}, "notes_on_the_results": {"notes": ["On their own k-mesh, these sums have 0.24 states per eV and atom at the Fermi level."]}, "run_times": {"this_property": ["r²SCAN single point with band energies (12 atoms, 250 k-points, bands at 22 k-points): 28 s on 4 vCPUs (AMD EPYC).", "r²SCAN single point with band energies, 4 runs (12 atoms, 250 k-points): from 10 s (bands at 48 k-points) to 62 s (bands at 320 k-points) on 16 vCPUs (AMD EPYC), summing to 2.5 min.", "BoltzTraP2, band interpolation and Boltzmann transport, 3 runs (12 atoms, 8 bands): from 3 s (22 irreducible k-points) to 5 s (121 irreducible k-points) on 4 vCPUs (AMD EPYC), summing to 12 s.", "Together these used 43 vCPU-minutes."]}}